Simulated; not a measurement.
{"formula": "CrP3O9", "space_group": "C2/c", "property": "band gap and magnetic moments under pressure", "method": {"name": "r²SCAN+U (U = 1 eV on Cr), from cells of slightly less and more volume with the shape and atoms relaxed, at 0 K", "program": "dft", "known_error": "In our tests of r²SCAN on nine mostly stiff crystals without moments, the gap's dE/d ln V was on average 1.0 eV from the measured one and its dE/dP 7 meV per GPa, though a soft crystal's error per GPa can be many times that, and those tests say nothing of a magnet's slopes."}, "notes": ["The remaining notes are on the crystal's structure and ground state.", "In our tests on oxides, the gap in r²SCAN with a U missed measured ones by 0.5 eV on average, and was about as often too wide as too narrow.", "r²SCAN+U can choose the wrong magnetic order, or give one to a crystal that really has none."], "values": {"gap_slope_with_pressure_meV_per_GPa": 54.5, "gap_slope_with_log_volume_eV": -3.95, "least_direct_gap_slope_with_log_volume_eV": -3.93, "log_moment_slope_with_log_volume": 0.01, "hydrostatic_bulk_modulus_GPa": 72.4}, "structure": {"cell": {"a": 13.074, "b": 6.457, "c": 9.355, "beta": 126.18}, "sites": [["Cr", "4c", 0.25, 0.25, 0], ["P", "4e", 0, 0.4553, 0.25], ["P", "8f", 0.1145, 0.0952, 0.1791], ["O", "4a", 0, 0, 0], ["O", "8f", 0.0571, 0.311, 0.1775], ["O", "8f", 0.1025, 0.4271, 0.9074], ["O", "8f", 0.1403, 0.0288, 0.8314], ["O", "8f", 0.2236, 0.1321, 0.1709]], "relaxed_in": "r²SCAN+U (U = 1 eV on Cr)", "starting_structure": "a calculated one from the Materials Project"}, "ground_state": {"method": "r²SCAN+U", "program": "dft", "energy_above_hull_meV_per_atom": 11, "band_gap_eV": 3.76, "magnetic_order": "antiferromagnetic"}, "notes_on_the_results": {"notes": ["With 2% less and more volume (steps of 0.02 in ln V), and the shape and atoms relaxed, in the same magnetic order, the pressure changes by +1.49 and −1.41 GPa, which is a bulk modulus of 72.4 GPa. Each 1% of volume changes a by 0.40%, b by 0.18% and c by 0.42%, and the angles too.", "The r²SCAN+U gap changes by +76 meV when squeezed and by −82 meV when stretched, so dE/d ln V is −3.95 eV and dE/dP is 54.5 meV per GPa.", "The least direct gap changes by +75 meV when squeezed and by −82 meV when stretched, so its dE/d ln V is −3.93 eV and its dE/dP is 54.3 meV per GPa.", "The integral of the spin density's size, which is 0.24 μB per atom, changes by −0.03% when squeezed and by +0.03% when stretched, so d ln m/d ln V is 0.01.", "The remaining notes are on the crystal's structure and ground state.", "The crystal lies 11 meV per atom above another structure of this formula, a measured one (COD 2106239) in space group P2_1/c."]}, "run_times": {"this_property": ["r²SCAN+U relaxation in a fixed cell, 7 runs (52 atoms, 60 k-points, spin-polarised): from 57 s (4 steps) to 1.7 min (6 steps) on 16 vCPUs (AMD EPYC), summing to 8.8 min.", "r²SCAN+U single point with band energies, 3 runs (52 atoms, 60 k-points, bands at 26 k-points, spin-polarised): 39 to 57 s each on 16 vCPUs (AMD EPYC), summing to 2.5 min.", "Together these used 3.0 vCPU-hours."]}}